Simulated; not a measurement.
{"formula": "GdAl", "space_group": "Pbcm", "property": "phonon-limited electrical resistivity", "method": {"name": "Harmonic phonons and their coupling to each spin's electrons by linear response in PBEsol, without spin–orbit coupling, and then the Boltzmann equation with the spins held in the ground state's order, whose result our own script scales to the converged plasma energies", "program": "dft", "known_error": "It leaves out magnons and disorder of the spins, and in our tests it gave 0.24 to 0.79 times the measured resistivities of seven magnets that are ordered at 300 K, and Fe's current a polarisation of 21%, against 77% measured in a film (arXiv:2412.20531), but no crystal in those tests has f electrons among its bands."}, "notes": ["The mesh of phonons stands for a supercell 11 Å wide.", "Magnons and disorder of the spins are left out. They add to the resistivity and mix the two spins' currents, the more so the nearer the ordering temperature is, which isn't calculated here. PBEsol treats the f electrons of Gd as ordinary band electrons, which is wrong where they are nearly localised.", "A magnet's phonons are interpolated plainly, with no correction from the mesh for the Fermi surface, which can put λ a fifth or more off.", "These numbers are for spins that are held in order, which can itself make directions differ. If the real crystal orders only below 300 K, or not at all, then at 300 K its current isn't polarised, and any disordered moments may scatter more than the phonons do.", "It's in PBEsol since we don't run r²SCAN's linear response on magnets.", "The remaining notes are on the crystal's structure and ground state.", "r²SCAN can choose the wrong magnetic order in a metal."], "caution": "Some of these results are doubtful; see the notes after them.", "values": {"resistivity_300K_microohm_cm": 110, "resistivity_by_axis_300K_microohm_cm": {"a": 290, "b": 130, "c": 63}, "current_weighted_mean_free_path_300K_nm": 2.6, "currents_spin_polarisation_towards_the_majority_percent": -10, "largest_size_of_that_polarisation_along_any_direction_percent": 20, "carriers_by_spin": {"majority": {"plasma_energy_eV": 1.4, "states_at_fermi_level_per_eV_per_atom": 0.33, "electron_phonon_coupling_lambda": 0.41, "transport_electron_phonon_coupling": 0.42}, "minority": {"plasma_energy_eV": 1.7, "states_at_fermi_level_per_eV_per_atom": 0.55, "electron_phonon_coupling_lambda": 0.52, "transport_electron_phonon_coupling": 0.51}}}, "structure": {"cell": {"a": 5.93, "b": 11.573, "c": 5.637}, "sites": [["Gd", "4d", 0.1087, 0.1672, 0.25], ["Gd", "4d", 0.3442, 0.4811, 0.25], ["Al", "4c", 0.5873, 0.25, 0], ["Al", "4d", 0.1557, 0.9002, 0.25]], "relaxed_in": "r²SCAN", "starting_structure": "a calculated one from the Open Quantum Materials Database"}, "ground_state": {"method": "r²SCAN", "program": "dft", "energy_above_hull_meV_per_atom": 26, "magnetic_order": "ferromagnetic", "kind_of_order_is_decided_in_this_method": false}, "notes_on_the_results": {"notes": ["The values aren't for the structure given, but for the one to which it relaxes again in PBEsol, where its volume is 4.2% smaller. The moments within its atoms' spheres are 4% below the ground state's, and its net moment is 7.30 μB per formula unit, against the ground state's 7.66.", "The resistivity that is given without an axis is the inverse of the conductivity's mean over directions, any mean free path is a mean too, and each plasma energy a root mean square. The mean free path is so short that a real crystal's resistivity would begin to saturate.", "The current is shared between the spins by Ziman's formula, as if only phonons scattered, and no collision flipped a spin. Its polarisation is then −10% in the mean over directions, and runs from −20% to +17% with the direction.", "Any mean free path isn't scaled to the converged plasma energies, and its convergence wasn't checked. With an eighth of the points on the mesh for the Fermi surface, the resistivity differs by up to 7%. For any spin that carries much of the current, the full mesh's density of states is within 3% of the converged one. The phonons' own mesh wasn't refined. At q = (0, 0.5, 0), q = (0, 0.5, 0.5), q = (0.5, 0, 0), q = (0.5, 0, 0.5), q = (0.5, 0.5, 0) and q = (0.5, 0.5, 0.5) in the reciprocal axes of the cell that is given, where a distortion would double the primitive cell, the phonons are merely interpolated, so an instability there could be missed.", "The remaining notes are on the crystal's structure and ground state.", "The magnetic order is undecided, since the lowest states are too close to rank with confidence."]}, "run_times": {"this_property": ["PBEsol single point (16 atoms, 24 k-points, spin-polarised): 22 s on 4 vCPUs (Intel Xeon).", "PBEsol single point (16 atoms, 252 k-points, spin-polarised): 26 s on 16 vCPUs (Intel Xeon).", "PBEsol relaxation (16 atoms, 100 k-points, spin-polarised, 6 steps): 25 s on 16 vCPUs (Intel Xeon).", "PBEsol DFPT electron–phonon coupling with its ground state and Boltzmann resistivity (16 atoms, 108 k-points, 4-point q-mesh, 2,048-point fine k- and q-mesh, spin-polarised): 82 min on 60 vCPUs (Intel Xeon).", "Together these used 82 vCPU-hours."]}}